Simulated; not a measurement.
{"formula": "CdSe", "space_group": "F-43m", "property": "thermal expansion", "method": {"name": "the quasi-harmonic approximation to first order (Grüneisen's relation), by finite displacements in r²SCAN+rVV10", "program": "The DFT code for the forces and stresses, with our own scripts for the phonons and their sums", "known_error": "In our test of r²SCAN on 31 insulators without moments, mostly simple and all bonded in three dimensions, the mean coefficient near 300 K was typically 9% from the measured one, and nine in ten were within 20%."}, "notes": ["The phonons are frozen waves at 6 special wavevectors, in supercells of up to 12 atoms, with the crystal pulled and pushed by up to 0.8%.", "The modes and the stiffness are kept as at 0 K, so above 300 K a real crystal's coefficient usually rises further than these do.", "The full quasi-harmonic approximation, which lets the crystal soften as it swells and here, as a simplification, takes each frequency as a straight line in the strain, tends to overshoot in insulators.", "In our test, a finer set of wavevectors typically moved the Grüneisen parameter of a group of modes by under 0.1, but by up to 0.4, and its mean frequency by up to 6%.", "The listed modes are at the volume of 0 K, and their Grüneisen parameters are for pressure from all sides. A single mode's is less sure than a group's, above all at a low frequency.", "Left out are defects, melting and other changes of phase, and any anharmonicity beyond the modes' shift with strain.", "A mean coefficient is over the directions, and at one temperature unless a range is named. The bulk moduli are Reuss's bound. Those at 0 and 300 K are the static lattice's at those temperatures' volumes, so they have only the softening that comes from swelling. The modes are grouped by frequency, and their Grüneisen parameters are weighted by heat capacity. Those, the thermal pressures and any compliances are at the volume of 0 K with zero-point motion, and the mean coefficient is the thermal pressure over three times the modulus there.", "Wavevectors q are in the reciprocal axes of the conventional cell."], "caution": "The crystal's structure or ground state is in some doubt; see the notes after the results.", "structure": {"cell": {"a": 6.101}, "sites": [["Cd", "4a", 0, 0, 0], ["Se", "4c", 0.25, 0.25, 0.25]], "relaxed_in": "r²SCAN+rVV10", "starting_structure": "a calculated one from the Materials Project"}, "values": {"mean_linear_expansion_at_300_K_1e-6_per_K": 2.9, "mean_linear_expansion_by_temperature_1e-6_per_K": {"100 K": 0.0, "200 K": 2.3, "300 K": 2.9, "400 K": 3.1, "500 K": 3.2, "700 K": 3.3, "1000 K": 3.3, "1300 K": 3.4}, "mean_linear_expansion_from_300_to_1000_K_1e-6_per_K": 3.2, "fully_quasi_harmonic_expansion_at_300_K_1e-6_per_K": 3.0, "mean_gruneisen_parameter_at_300_K": 0.33, "mean_frequency_by_third_of_the_modes_cm-1": {"lowest": 42, "middle": 142, "highest": 186}, "gruneisen_parameter_by_third_of_the_modes": {"lowest": -2.0, "middle": 1.4, "highest": 1.7}, "part_of_mean_expansion_by_third_of_the_modes_1e-6_per_K": {"lowest": -6.0, "middle": 4.1, "highest": 4.8}, "thermal_pressure_at_300_K_MPa_per_K": 0.47, "zero_point_swelling_percent_of_volume": 0.29, "volume_at_300_K_Å3_per_atom": 28.49, "density_at_300_K_g_per_cm3": 5.58, "static_bulk_modulus_GPa": 54, "bulk_modulus_at_0_K_GPa": 54, "bulk_modulus_at_300_K_GPa": 53, "heat_capacity_at_constant_pressure_at_300_K_J_per_K_mol_atoms": 24.1, "specific_heat_at_300_K_J_per_g_K": 0.252, "calculated_wavevectors": [{"at": "q = (1/6, 1/6, 1/6)", "percent_of_zone": 7.4, "modes_as_cm-1_and_gruneisen_parameter": [[21, -1.9], [21, -1.9], [59, 1.1], [169, 1.8], [169, 1.8], [202, 1.24]]}, {"at": "L", "percent_of_zone": 3.7, "modes_as_cm-1_and_gruneisen_parameter": [[31, -3.8], [31, -3.8], [124, 0.6], [175, 1.92], [175, 1.92], [188, 1.62]]}, {"at": "q = (1/2, 1/6, 1/6)", "percent_of_zone": 22.2, "modes_as_cm-1_and_gruneisen_parameter": [[36, -2.4], [42, -1.1], [95, 1.1], [176, 1.91], [176, 1.86], [195, 1.32]]}, {"at": "q = (1/2, 1/2, 1/6)", "percent_of_zone": 22.2, "modes_as_cm-1_and_gruneisen_parameter": [[35, -2.8], [51, -1.0], [112, 1.0], [175, 1.92], [178, 1.68], [192, 1.62]]}, {"at": "q = (5/6, 1/6, 1/6)", "percent_of_zone": 22.2, "modes_as_cm-1_and_gruneisen_parameter": [[40, -3.5], [51, -1.7], [129, 1.2], [176, 1.46], [182, 1.95], [190, 1.79]]}, {"at": "q = (5/6, 1/2, 1/6)", "percent_of_zone": 22.2, "modes_as_cm-1_and_gruneisen_parameter": [[45, -2.0], [58, -1.1], [124, 1.2], [172, 1.48], [182, 1.92], [193, 1.79]]}]}, "measured": ["Measured on CdSe (P63mc): bulk modulus 55 GPa.", "Measured on CdSe (P63mc): bulk modulus 53 GPa.", "Measured: density 5.66 g/cm³ (zinc blende).", "Measured: density 5.674 g/cm³ (sphalerite).", "Measured: density 5.74 g/cm³ (zincblende, 300 K).", "Measured on CdSe (P63mc): heat capacity 49.4 J/(mol K) (298 K, experimental value quoted from handbooks).", "Measured on CdSe (P63mc): heat capacity 49.58 J/(mol K), or 24.79 J/(K·mol of atoms) (single crystal, 300 K).", "Measured on CdSe (P63mc): linear thermal expansion coefficient 3.8 10⁻⁶/K (300 K).", "Measured on CdSe (P63mc): volume 28.05 Å³/atom (diffraction)."], "ground_state": {"method": "r²SCAN+rVV10", "program": "dft", "energy_above_hull_meV_per_atom": 0, "magnetic_order": "none"}, "notes_on_the_results": {"notes": ["The wavevectors were chosen by the learned potentials PET-OMAD and PET-MAD, which give 3.1 and 3.4 × 10⁻⁶/K for the mean coefficient, on structures that the potentials relaxed and DFT didn't. In our tests such a set typically missed a denser one's mean coefficient by 1%, and one time in ten by 4%.", "Modes with a negative Grüneisen parameter, which stiffen as the crystal swells, take 6.0 × 10⁻⁶/K from the mean coefficient, which is 68% of what the rest adds. They lie at 40 cm⁻¹ on average, with 69% of their kinetic energy on Cd.", "In DFT the crystal has no imaginary mode at the wavevectors that were calculated for these numbers, near the volume that zero-point motion gives it. It is stable throughout the zone in the learned potentials PET-OMAD, PET-MAD and PET-OMat, on structures that the potentials relaxed and DFT didn't.", "A separate calculation of its harmonic spectrum, by frozen waves, found no imaginary mode at its own wavevectors.", "The remaining notes are on the crystal's structure and ground state.", "At its size, the gap in r²SCAN+rVV10 is typically 20 to 40% too narrow, by our tests, and can be under half the real one."]}, "run_times": {"this_property": ["The learned potential PET-OMAD, relaxation, and quasi-harmonic phonons in supercells (2-atom unit cell): 27 s on 4 vCPUs (Intel Xeon).", "The learned potential PET-MAD, relaxation, and quasi-harmonic phonons in supercells (2-atom unit cell): 40 s on 4 vCPUs (Intel Xeon).", "The learned potential PET-OMat, relaxation, and quasi-harmonic phonons in supercells (2-atom unit cell): 33 s on 4 vCPUs (AMD EPYC).", "r²SCAN+rVV10 single point, 10 runs: from 4 s (2 atoms, 7×7×7 k-mesh) to 19 s (4 atoms, 224 k-points) on 4 vCPUs (AMD EPYC), summing to 92 s.", "r²SCAN+rVV10 single point, 34 runs (12 atoms): from 9 s (72 k-points) to 23 s (100 k-points) on 16 vCPUs (AMD EPYC), summing to 8.8 min.", "Together these used 2.5 vCPU-hours."]}}